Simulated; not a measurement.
{"formula": "YWN3", "space_group": "C2/c", "property": "large polarons", "method": {"name": "r²SCAN, by Fröhlich's model and Feynman's solution of it, from the band masses, the Born charges and the vibrations at Γ", "program": "dft", "known_error": "In our tests on six simple semiconductors and halides, the electrons' coupling lay within 20% of the value that follows from measurements in five (listed by Devreese, arXiv:cond-mat/0004497) and was half of it in CuCl (whose measured phonon we took from memory), and holes, edges of d or f bands and compounds of Pb, Bi or Po weren't tested."}, "notes": ["Spin–orbit coupling is left out. Where the edge is made of the p, d or f levels of W, it can change a mass severalfold, and the other values change with the mass.", "Masses are in electron masses, at the polar phonons' energy from each band edge, and α is the Fröhlich coupling. The model leaves out short-range forces, which can trap a carrier whatever its α.", "Here k is in the reciprocal vectors of the cell that is given.", "The remaining notes are on the crystal's structure and ground state.", "The gap in r²SCAN is typically 20 to 30% too narrow, by our tests."], "caution": "The crystal's structure or ground state is in some doubt; see the notes after the results.", "values": {"electron_frohlich_coupling": null, "electron_polaron_binding_meV": null, "electron_polaron_mass_m_e": null, "hole_frohlich_coupling": 1.54, "hole_polaron_binding_meV": 100, "hole_polaron_mass_m_e": 1.5, "mean_longitudinal_polar_phonon_meV": 65}, "structure": {"cell": {"a": 10.995, "b": 9.486, "c": 6.237, "beta": 111.23}, "sites": [["Y", "4e", 0, 0.0893, 0.25], ["Y", "4e", 0, 0.7059, 0.25], ["W", "8f", 0.209, 0.4093, 0.2321], ["N", "8f", 0.1112, 0.1097, 0.6535], ["N", "8f", 0.1329, 0.2418, 0.154], ["N", "8f", 0.143, 0.501, 0.4436]], "relaxed_in": "r²SCAN", "starting_structure": "a calculated one from the Materials Project"}, "ground_state": {"method": "r²SCAN", "program": "dft", "energy_above_hull_meV_per_atom": 14, "magnetic_order": "none"}, "notes_on_the_results": {"notes": ["ε∞ is 6.47 and ε₀ is 14.9, and 1/ε∞ − 1/ε₀, as a mean over directions, is 0.0874. The longitudinal polar modes that screen most lie between 24 and 120 meV. One mean stands for them only roughly.", "Electrons, at a point near k = (0.06, 0.6, 0.01): the conductivity mass is 1.8, and α uses ⟨√m⟩² = 2.0. Summed over the polar modes, α is 1.90, and with a mean phonon of 65 meV the length √(ħ/2mω) is 5.4 Å. That is only a few atomic spacings, so the model's values are rough. The polaron is bound by 127 meV, and its mass is 2.7. By direction and band, the masses run from about 1.3 to 4.6 or more, so one mass stands for them only roughly. None of these numbers for the electrons counts as a value, since in r²SCAN another valley at a point near k = (0.12, 0, −0.41), or a flat stretch of the band, lies within 0.05 eV of their edge, and the model leaves that out.", "Holes, at a point near k = (0, 0.12, 0): the conductivity mass is 1.1, and α uses ⟨√m⟩² = 1.3. Summed over the polar modes, α is 1.54, and with a mean phonon of 64 meV the length √(ħ/2mω) is 6.8 Å. The polaron is bound by 100 meV, and its mass is 1.5. With the band's anisotropy, the coupling is taken to add to the polaron's mass as α = 1.84 would in a round band. By direction and band, the masses run from about 0.51 to 3.0 or more, so one mass stands for them only roughly.", "The remaining notes are on the crystal's structure and ground state.", "The crystal lies 14 meV per atom above another structure of this formula, one from our own calculations in space group Pnma."]}, "run_times": {"this_property": ["r²SCAN DFPT Γ-point phonons, permittivity and Born charges with their ground state (20 atoms, 48 k-points, 192-point k-mesh for the field's response in a reduced basis): 12 min on 16 vCPUs (AMD EPYC).", "r²SCAN single point with band energies, 2 runs (20 atoms, 36 k-points): 15 s (bands at 197 k-points) and 34 s (bands at 392 k-points) on 16 vCPUs (AMD EPYC).", "r²SCAN single point with band energies, 4 runs (20 atoms, 36 k-points): from 10 s (bands at 1 k-point) to 14 s (bands at 15 k-points) on 4 vCPUs (AMD EPYC), summing to 50 s.", "Together these used 3.4 vCPU-hours."]}}